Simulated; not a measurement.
{"material": "amorphous SiO₂/largely crystalline HfO₂ with an oxide layer of 75% Dy and 25% Ta", "family": "dipole layers between amorphous silica and largely crystalline hafnia", "design": {"dopant": "Dy", "codopant": "Ta", "share": 25}, "added_cations_1e14_per_cm2": {"Dy": 5.44, "Ta": 1.81}, "method": "Learned potentials made this structure. NEP89 quenched the two films, and PET-MAD relaxed them, and then, with every mass set to 25 u, melted the middle of the stack at 5000 K, held it at 3200 K for 4.5 ps, cooled it to 1400 K in 9 ps and then to 100 K, and relaxed it. r²SCAN in our DFT code at 500 eV (PAW, Γ point, dipole correction) then relaxed it for up to 12 steps, towards 0.12 eV/Å. Atoms tagged 0 stayed where the potentials put them, and those tagged 2 moved as one body. The undoped stacks' and crystalline oxides' values were calculated beforehand in our DFT code, with the same PAW files. A threshold shift is the vacuum step of a blank, which is the same stack with a layer of HfO₂, less this stack's. The learned potential is poor for open 4f shells, so it melted Y in place of Dy, and only the DFT relaxation tells the two apart. There Dy is trivalent, with its 4f electrons held in the core, so their levels are left out of the gap.", "check_against_measurements": "This method missed its check: for six elements, differences between mean shifts were 0.32 V off, where 0.25 was allowed and predicting no change gives 0.44. That supports a large change's direction, and not its size. The other quantities are unchecked. Measured with Dy alone, in other stacks: about −0.25 V from a 1 nm cap, of which an unknown share reached the interface (Van Elshocht et al., Journal of Vacuum Science and Technology B 27, 209, 2009).", "limits": "There is no silicon channel, gate metal or fixed charge, and the layer was put at the interface by hand. The potentials have no explicit long-range electrostatics. PET-MAD's energies favour large dipoles more than r²SCAN's do, so it probably exaggerates differences between layers. The slab's free faces can set its gap. The melt's height is fixed by an assumed volume for each oxide, which the added thickness mostly repeats.", "note": "This is one small glass. Its step scatters from glass to glass by 0.6 to 1.2 V, depending on the layer, so only the mean of many is a prediction. A state's shares are as our DFT code divides it among the atoms, and another division would give other shares.", "caution": "Some of these results are doubtful; see the notes after them.", "zero_of_the_shifts": "The blank only adds HfO₂ to HfO₂, which should shift nothing, yet its vacuum step lies 0.26 ± 0.05 V from that of the stack with no layer, for an unknown cause. So the zero of these shifts is unsure by about that much, and those from the blank were mostly more negative than the measured ones.", "threshold_shift_of_all_cells_V": {"mean": -0.302, "standard_error": 0.072, "cells": 127, "mean_from_the_stack_with_no_layer": -0.039}, "r2SCAN": {"vacuum_step_hafnia_less_silica_eV": -1.041, "slab_gap_eV": 4.162, "highest_filled_state_shares": {"O": 0.94, "Si": 0.04, "Hf": 0.01, "Ta": 0.0, "Dy": 0.01}, "lowest_empty_state_shares": {"O": 0.44, "Si": 0.01, "Hf": 0.52, "Ta": 0.0, "Dy": 0.03}, "threshold_shift_V": -0.249, "largest_force_left_eV_per_angstrom": 0.1, "dopants": {"Dy": {"effective_coordination_number": 4.9, "oxygen_bond_angstrom": 2.222, "share_of_its_oxygens_on_Si": 0.19, "share_of_its_oxygens_on_Hf": 0.58}, "Ta": {"effective_coordination_number": 5.25, "oxygen_bond_angstrom": 1.961, "share_of_its_oxygens_on_Si": 0.08, "share_of_its_oxygens_on_Hf": 0.5}}, "Si_O_Si_bridges": 46, "oxygens_on_one_Si": 4, "O_O_bonds": 0}, "structure_from_the_learned_potentials": {"cell_angstrom": [10.5, 10.5, 30.0], "elements": "O Si O Si O O O Si Si Si Si O O O O O O O Si O O O O O O O O Si Si O O O Si Si Si Si O O O O O Si O Si Si O O Si O O O Si Si Si O O Si O O O O O O O O O O Si Si O O Si O O O Hf Hf O O O O Hf Hf O O Hf O O O Hf Hf O Hf O O O O O O Hf Hf Hf O Hf Hf O O O O O O O O O Hf Hf Hf O O O O Hf Hf O O O Hf O O Hf O Hf Hf O Hf O O O O Hf O O O O O Ta O Dy O O Dy O O O O Dy Ta O O O O Dy Dy O O Dy", "tags": "0001110010001000011100110010001011000011000011100001111111001111101111101221112211222212211111211122221112111111111222212222221111212121221222221111111111111111111111", "positions_angstrom": [[5.39, 8.342, 6.069], [2.246, 3.444, 6.152], [2.34, 6.485, 8.137], [3.549, 9.021, 11.129], [9.105, 5.249, 10.84], [6.373, 9.355, 12.962], [1.194, 2.421, 5.435], [0.856, 8.887, 6.651], [8.891, 4.098, 9.774], [4.861, 2.137, 6.767], [2.404, 6.354, 6.507], [0.125, 1.775, 7.76], [9.791, 9.417, 10.533], [1.341, 10.381, 6.213], [5.27, 7.155, 8.384], [6.27, 3.005, 6.779], [5.158, 4.375, 8.627], [6.938, 1.532, 12.687], [1.937, 1.285, 11.286], [5.64, 6.694, 13.127], [3.773, 2.955, 5.86], [7.704, 4.504, 8.663], [8.887, 10.157, 12.878], [2.449, 2.542, 12.202], [3.962, 6.274, 6.139], [1.108, 8.76, 8.248], [2.57, 8.088, 10.28], [6.443, 4.4, 7.632], [5.823, 9.786, 6.682], [7.312, 9.922, 6.093], [7.443, 10.482, 10.699], [1.628, 7.661, 5.912], [5.221, 5.115, 13.287], [6.764, 2.807, 11.606], [0.986, 2.712, 8.74], [5.941, 8.342, 9.24], [6.418, 5.698, 6.64], [5.719, 9.681, 8.311], [3.039, 0.074, 11.234], [0.916, 9.119, 12.733], [4.353, 1.982, 8.318], [0.433, 1.247, 6.256], [5.031, 0.62, 6.209], [8.786, 10.09, 6.646], [10.295, 9.954, 12.013], [5.052, 8.704, 10.547], [3.792, 8.603, 12.697], [1.553, 7.498, 9.15], [9.752, 8.802, 6.383], [9.444, 0.815, 5.794], [1.853, 4.984, 5.817], [2.662, 4.088, 11.678], [0.008, 5.945, 11.303], [5.236, 8.258, 13.395], [0.46, 0.935, 11.828], [3.252, 3.869, 10.176], [7.391, 10.453, 12.325], [5.502, 2.597, 10.625], [0.121, 3.906, 9.387], [8.699, 10.322, 8.261], [7.541, 8.222, 9.503], [6.371, 4.02, 12.693], [5.16, 4.71, 14.851], [0.397, 6.759, 9.942], [1.73, 1.741, 9.765], [2.088, 3.343, 7.751], [3.813, 4.842, 12.542], [8.421, 9.612, 9.7], [4.51, 3.16, 9.449], [8.12, 2.948, 10.704], [6.55, 10.179, 16.463], [5.295, 6.881, 6.782], [3.81, 9.849, 17.016], [7.816, 0.514, 24.561], [7.487, 9.264, 22.748], [10.2, 5.861, 20.418], [10.186, 9.421, 20.381], [8.95, 7.516, 20.646], [10.256, 0.518, 24.51], [4.959, 9.27, 22.551], [5.092, 1.352, 18.519], [8.032, 4.215, 18.278], [1.125, 4.013, 23.036], [2.564, 4.012, 24.563], [5.006, 7.518, 24.51], [8.961, 5.764, 24.136], [1.005, 9.622, 18.707], [7.815, 4.013, 24.565], [2.238, 2.264, 22.749], [9.791, 2.167, 20.434], [2.079, 3.884, 19.239], [1.088, 7.59, 17.364], [5.101, 5.742, 20.417], [8.777, 0.396, 20.351], [2.565, 0.513, 24.562], [6.521, 7.169, 16.809], [0.61, 2.363, 18.939], [0.73, 0.572, 20.993], [7.488, 2.265, 22.749], [3.71, 5.763, 24.138], [3.711, 9.262, 24.136], [6.375, 4.015, 23.038], [9.435, 4.109, 16.831], [7.7, 7.456, 19.096], [2.304, 7.847, 18.999], [2.237, 9.264, 22.748], [1.66, 4.103, 17.269], [6.313, 7.454, 20.865], [8.255, 2.339, 18.85], [9.022, 4.208, 20.254], [6.498, 3.706, 17.011], [4.0, 4.663, 19.101], [0.998, 4.094, 20.948], [3.788, 7.294, 20.441], [5.075, 2.214, 20.339], [1.124, 0.514, 23.037], [8.961, 2.264, 24.138], [10.256, 4.019, 24.507], [10.21, 2.271, 22.552], [5.988, 3.924, 20.913], [7.816, 7.514, 24.562], [1.125, 7.514, 23.035], [8.961, 9.264, 24.137], [2.565, 7.512, 24.561], [10.209, 9.273, 22.551], [10.209, 5.772, 22.551], [4.994, 9.061, 20.487], [3.328, 9.651, 19.642], [6.19, 8.996, 18.803], [0.391, 5.676, 16.986], [2.238, 5.762, 22.748], [3.132, 0.718, 18.342], [6.375, 7.514, 23.037], [5.892, 0.456, 20.906], [6.374, 0.513, 23.036], [4.446, 1.531, 14.71], [7.488, 5.763, 22.75], [10.256, 7.519, 24.507], [1.318, 5.832, 19.098], [3.71, 2.263, 24.138], [4.96, 2.269, 22.554], [5.005, 4.018, 24.509], [5.006, 0.515, 24.509], [4.959, 5.772, 22.553], [6.54, 5.689, 18.937], [10.385, 9.229, 16.947], [8.942, 8.98, 18.53], [0.252, 2.304, 16.846], [4.811, 8.539, 14.941], [3.135, 2.193, 19.916], [3.072, 10.483, 15.079], [10.049, 6.76, 12.552], [1.044, 9.602, 15.506], [1.3, 4.952, 11.665], [9.5, 0.491, 16.929], [0.309, 7.663, 14.257], [5.449, 8.725, 16.82], [1.01, 7.714, 20.785], [9.424, 7.996, 15.966], [4.005, 7.354, 17.737], [0.925, 5.846, 15.181], [7.6, 0.352, 18.312], [6.065, 2.611, 15.047], [9.161, 6.096, 18.466], [2.208, 1.353, 16.703], [5.09, 5.474, 17.063]]}, "structure_after_r2SCAN": {"cell_angstrom": [10.5, 10.5, 30.0], "elements": "O Si O Si O O O Si Si Si Si O O O O O O O Si O O O O O O O O Si Si O O O Si Si Si Si O O O O O Si O Si Si O O Si O O O Si Si Si O O Si O O O O O O O O O O Si Si O O Si O O O Hf Hf O O O O Hf Hf O O Hf O O O Hf Hf O Hf O O O O O O Hf Hf Hf O Hf Hf O O O O O O O O O Hf Hf Hf O O O O Hf Hf O O O Hf O O Hf O Hf Hf O Hf O O O O Hf O O O O O Ta O Dy O O Dy O O O O Dy Ta O O O O Dy Dy O O Dy", "tags": "0001110010001000011100110010001011000011000011100001111111001111101111101221112211222212211111211122221112111111111222212222221111212121221222221111111111111111111111", "positions_angstrom": [[5.39, 8.342, 6.069], [2.246, 3.444, 6.152], [2.34, 6.485, 8.137], [3.567, 8.995, 11.156], [9.121, 5.246, 10.835], [6.478, 9.29, 12.839], [1.194, 2.421, 5.435], [0.856, 8.887, 6.651], [8.919, 4.107, 9.75], [4.861, 2.137, 6.767], [2.404, 6.354, 6.507], [0.125, 1.775, 7.76], [9.819, 9.364, 10.484], [1.341, 10.381, 6.213], [5.27, 7.155, 8.384], [6.27, 3.005, 6.779], [5.158, 4.375, 8.627], [7.078, 1.505, 12.621], [1.969, 1.253, 11.291], [5.747, 6.601, 12.95], [3.773, 2.955, 5.86], [7.704, 4.504, 8.663], [8.971, 10.109, 12.834], [2.472, 2.507, 12.216], [3.962, 6.274, 6.139], [1.108, 8.76, 8.248], [2.598, 8.078, 10.27], [6.443, 4.4, 7.632], [5.823, 9.786, 6.682], [7.312, 9.922, 6.093], [7.497, 10.485, 10.655], [1.628, 7.661, 5.912], [5.34, 5.039, 13.223], [6.848, 2.742, 11.513], [0.986, 2.712, 8.74], [5.941, 8.342, 9.24], [6.418, 5.698, 6.64], [5.719, 9.681, 8.311], [3.092, 0.058, 11.23], [1.001, 8.981, 12.575], [4.353, 1.982, 8.318], [0.433, 1.247, 6.256], [5.031, 0.62, 6.209], [8.786, 10.09, 6.646], [10.362, 9.861, 11.964], [5.066, 8.684, 10.553], [3.896, 8.569, 12.73], [1.553, 7.498, 9.15], [9.752, 8.802, 6.383], [9.444, 0.815, 5.794], [1.853, 4.984, 5.817], [2.712, 4.048, 11.704], [0.041, 5.905, 11.321], [5.4, 8.155, 13.302], [0.51, 0.858, 11.837], [3.302, 3.833, 10.203], [7.49, 10.413, 12.275], [5.566, 2.533, 10.571], [0.121, 3.906, 9.387], [8.699, 10.322, 8.261], [7.544, 8.208, 9.481], [6.477, 3.962, 12.578], [5.432, 4.612, 14.776], [0.422, 6.743, 9.966], [1.726, 1.75, 9.782], [2.088, 3.343, 7.751], [3.887, 4.766, 12.572], [8.445, 9.581, 9.676], [4.542, 3.141, 9.449], [8.202, 2.9, 10.632], [7.245, 9.785, 16.354], [5.295, 6.881, 6.782], [4.464, 9.589, 17.023], [8.526, 0.184, 24.47], [8.197, 8.934, 22.657], [10.904, 5.525, 20.324], [10.891, 9.132, 20.302], [9.658, 7.186, 20.596], [10.966, 0.189, 24.419], [5.669, 8.94, 22.461], [5.767, 1.01, 18.477], [8.704, 3.938, 18.097], [1.835, 3.684, 22.946], [3.275, 3.682, 24.472], [5.716, 7.188, 24.419], [9.671, 5.434, 24.046], [1.721, 9.348, 18.62], [8.525, 3.684, 24.474], [2.948, 1.934, 22.658], [10.492, 1.881, 20.328], [2.776, 3.584, 19.127], [1.762, 7.294, 17.324], [5.833, 5.422, 20.324], [9.483, 0.126, 20.223], [3.276, 0.183, 24.472], [7.018, 6.828, 16.506], [1.323, 2.055, 18.85], [1.442, 0.258, 20.892], [8.198, 1.935, 22.658], [4.42, 5.433, 24.047], [4.421, 8.932, 24.046], [7.085, 3.685, 22.947], [10.138, 3.86, 16.693], [8.434, 7.152, 19.061], [3.004, 7.537, 18.95], [2.948, 8.934, 22.657], [2.352, 3.818, 17.157], [7.034, 7.135, 20.787], [8.996, 2.057, 18.61], [9.707, 3.888, 20.124], [7.175, 3.515, 16.78], [4.699, 4.345, 19.03], [1.693, 3.764, 20.849], [4.518, 6.96, 20.35], [5.77, 1.891, 20.266], [1.834, 0.184, 22.946], [9.671, 1.934, 24.047], [10.966, 3.689, 24.416], [10.92, 1.941, 22.462], [6.718, 3.599, 20.808], [8.526, 7.184, 24.471], [1.835, 7.184, 22.944], [9.671, 8.934, 24.046], [3.275, 7.182, 24.47], [10.919, 8.943, 22.46], [10.919, 5.443, 22.46], [5.712, 8.743, 20.395], [4.008, 9.325, 19.644], [6.874, 8.63, 18.683], [1.096, 5.393, 16.849], [2.948, 5.432, 22.657], [3.738, 0.395, 18.365], [7.085, 7.184, 22.946], [6.609, 0.126, 20.819], [7.084, 0.183, 22.945], [4.983, 1.397, 14.724], [8.198, 5.433, 22.66], [10.966, 7.189, 24.416], [2.02, 5.516, 19.02], [4.42, 1.933, 24.048], [5.67, 1.94, 22.463], [5.715, 3.688, 24.418], [5.716, 0.185, 24.418], [5.669, 5.442, 22.462], [7.221, 5.424, 18.791], [11.088, 8.921, 16.882], [9.643, 8.678, 18.473], [0.87, 2.004, 16.776], [5.182, 8.371, 14.885], [3.827, 1.904, 19.864], [3.696, 10.282, 15.124], [10.134, 6.645, 12.635], [1.689, 9.293, 15.388], [1.359, 4.92, 11.651], [10.182, 0.16, 16.855], [0.854, 7.446, 14.142], [6.068, 8.42, 16.723], [1.707, 7.403, 20.696], [10.106, 7.678, 15.923], [4.631, 7.063, 17.68], [1.588, 5.639, 15.044], [8.275, 0.044, 18.177], [6.53, 2.628, 14.815], [9.85, 5.798, 18.38], [2.819, 1.043, 16.725], [5.649, 5.196, 16.989]]}, "notes_on_the_results": {"known_limit": "Where our DFT code holds a lanthanide's 4f shell in the core, it uses pslibrary's PAW files with an added f projector. That projector was set by agreement with VASP, so a repeat in VASP isn't wholly independent. "}, "run_times": ["melt and quench of 2 cells with the learned potential PET-MAD, 64 runs (166 atoms): 2,088 to 6,981 s each on 4 vCPUs (AMD EPYC, Intel Xeon).", "r²SCAN relaxation in our DFT code, 127 runs (166 atoms): 126 to 1,321 s each on 16 vCPUs (AMD EPYC, Intel Xeon).", "HSE06 single point in our DFT code, 4 runs (166 atoms): 553 to 970 s each on 16 vCPUs (AMD EPYC, Intel Xeon)."]}